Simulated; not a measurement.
{"formula": "YPuO5", "space_group": "C2/c", "property": "relaxed structure and formation energy", "method": {"name": "r²SCAN", "program": "dft", "known_error": "On compounds of Pa to Cm in our tests, with or without rVV10, it missed over 50 measured formation enthalpies by 0.07 to 0.08 eV per atom and 147 volumes by 2.2% on average."}, "notes": ["A learned potential took the relaxation's first steps, and DFT finished it. No distortion of lower symmetry was looked for, except any that an order of spins or orbitals brings, so the crystal may be unstable against one.", "The values with spin–orbit coupling rest on a further run, with no atom moved and the spins started along c. All the others leave it out. With Pa to Cm we haven't tested the coupling's effect on the formation energy against measurement, and it can differ much between functionals and between programs.", "The hull is built from a list of measured and predicted phases of these elements, in the same method. Most of those were relaxed by a learned potential and then loosely by DFT, which in a few left the potential's cell as it was.", "In our tests the cohesive energies of 22 transition metals missed by 0.4 eV per atom on average, and a compound carries its elements' errors in proportion.", "In our tests the cohesive energies of Th to Cm missed by up to 1 eV per atom.", "The density takes Pu's mass number as 244.", "A label such as O1 counts that element's sites, in the structure's order.", "Our list of phases has no other structure of this formula, so none was compared.", "A partly filled 5f shell has several states in r²SCAN, and a calculation can end in one that is up to 0.1 eV per atom above the lowest, with another gap and another ranking of the magnetic orders.", "The moments on plutonium are the spins alone, without the orbital moment, which opposes the spin and is usually as large or larger. The real moments on plutonium, and their order, may be quite different, or they may vanish.", "Plutonium has no stable isotope, so this crystal is radioactive.", "Its gap is called direct or indirect in the zone of the magnetic cell, which is twice as large as the crystal's primitive cell and folds its bands. r²SCAN puts the filled 5f levels of plutonium too high and the empty ones too low, so the real gap may be much wider than r²SCAN's, as it was by 1.5 to 2 eV in our tests of three dioxides.", "With spin–orbit coupling a gap in r²SCAN is usually too narrow, so it needn't be nearer the real one than the gap without.", "r²SCAN can choose the wrong magnetic order, or give one to a crystal that really has none."], "values": {"formation_energy_eV_per_atom": -2.913, "energy_above_hull_meV_per_atom": 107, "cohesive_energy_eV_per_atom": 5.99, "band_gap_eV": 1.74, "gap_is_direct": false, "least_direct_gap_eV": 1.8, "density_g_per_cm3": 6.44, "volume_Å3_per_atom": 15.21, "magnetic_order": "antiferromagnetic", "kind_of_order_is_decided_in_this_method": true, "net_moment_μB_per_formula_unit": 0.0, "formation_energy_with_spin_orbit_eV_per_atom": -3.001, "band_gap_with_spin_orbit_eV": 1.4, "dimensions_of_bonding": 3, "is_polar": false, "nearest_neighbours_Å": {"Pu–O": 1.87, "Y–O": 2.24}, "neighbours": {"Y": "7 O at 2.24 to 2.55 Å [distorted YO₇ pentagonal bipyramid]", "Pu": "6 O (2 at 1.87, 2 at 1.97 and 2 at 2.13 Å) [PuO₆ octahedron, uneven bonds, angles 80 to 100°]", "O1": "2 Pu at 2.13 Å and 1 Y at 2.24 Å", "O2": "1 Pu at 1.97 Å and 2 Y at 2.30 and 2.55 Å", "O3": "1 Pu at 1.87 Å and 1 Y at 2.25 Å"}, "shortest_distances_of_other_pairs_Å": {"Y–Pu": 3.56}, "lowest_mixture_of_other_formulas": [{"formula": "YPuO4", "space_group": "R-3m", "share_of_atoms": 0.857, "formation_energy_eV_per_atom": -3.519, "structure_is_from": "OQMD"}, {"formula": "O2", "space_group": "C2/m", "share_of_atoms": 0.143, "formation_energy_eV_per_atom": -0.028, "structure_is_from": "the Materials Project"}], "energy_above_that_mixture_meV_per_atom": 107}, "structure": {"cell": {"a": 9.151, "b": 6.448, "c": 8.042, "beta": 116.17}, "sites": [["Y", "4e", 0, 0.4565, 0.25], ["Pu", "4a", 0, 0, 0], ["O", "4e", 0, 0.1093, 0.25], ["O", "8f", 0.0082, 0.3014, 0.9632], ["O", "8f", 0.2269, 0.0132, 0.6172]], "relaxed_in": "r²SCAN", "before_relaxation": {"source": "a calculated one from the Alexandria database", "space_group": "C2/c", "cell": {"a": 9.249, "b": 6.512, "c": 8.095, "beta": 116.02}, "sites": [["Y", "4e", 0, 0.4559, 0.25], ["Pu", "4a", 0, 0, 0], ["O", "4e", 0, 0.1079, 0.25], ["O", "8f", 0.0079, 0.3012, 0.9627], ["O", "8f", 0.228, 0.013, 0.6175]]}}, "notes_on_the_results": {"notes": ["Through its 7 O, Y shares edges with 2 Y and 2 Pu, and corners with 4 Pu. Through its 6 O, Pu shares edges with 2 Y, and corners with 4 Y and 2 Pu (Pu–O–Pu 141°).", "The formation energy is relative to hcp Y (ferromagnetic in r²SCAN, unlike the real metal; the moments lower that metal by about 40 meV per Y atom), distorted δ-Pu (not its usual form, antiferromagnetic in r²SCAN, unlike the real metal) and O₂ molecules."]}, "run_times": {"relaxation_and_ground_state": ["The learned potential PET-OMat, first guess at the structure, which DFT may not use (14 atoms): 10 s on 4 vCPUs (AMD EPYC).", "r²SCAN single point, 7 runs (14 atoms): from 15 s (48 k-points, light settings) to 2.0 min (48 k-points, spin-polarised) on 4 vCPUs (Intel Xeon), summing to 6.8 min.", "r²SCAN single point, 19 runs (spin-polarised): from 20 s (28 atoms, 24 k-points, light settings) to 3.6 min (28 atoms, 120 k-points) on 16 vCPUs (Intel Xeon), summing to 17 min.", "r²SCAN relaxation (14 atoms, 48 k-points, spin-polarised, 8 steps): 61 s on 16 vCPUs (Intel Xeon).", "r²SCAN single point with band energies, 4 runs (28 atoms, spin-polarised): from 56 s (18 k-points, bands at 14 k-points) to 4.8 min (120 k-points, bands at 114 k-points) on 16 vCPUs (Intel Xeon), summing to 14 min.", "r²SCAN+SOC single point with band energies, 2 runs (28 atoms, 18 k-points): 7.8 min (bands at 14 k-points) and 38 min (with a search for the band edges over many further k-points) on 16 vCPUs.", "Together these used 21 vCPU-hours."]}}